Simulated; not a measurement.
{"material": "TaB on InAlAs₂(110)", "family": "metallic compounds on III–V and II–VI semiconductors", "design": {"semiconductor": "InAlAs2", "face": "(110)", "contact": "TaB"}, "name": "TaB on InAlAs₂(110)", "semiconductor": "InAlAs2", "semiconductor_face": "(110)", "contact": "TaB", "contact_structure": "relaxed from COD 2310099", "contact_space_group": "Cmcm", "spin": "none, so any magnetic order is left out", "terminating_element": null, "segregated_element": null, "method": "Periodic cells of alternating semiconductor and contact, each with two interfaces and its own orientation of the contact, which takes the strain. The learned potential PET-MAD chose each cell's endings and arrangement. Our DFT code then relaxed all but the semiconductor's middle in r²SCAN (PAW, 480 eV). A barrier joins r²SCAN's Fermi level to the bulk's HSE06 band edges through the electrostatic potential in that middle, with spin–orbit coupling in the valence edge. It and the interface energy are means of the cell's two interfaces. The interface energy is against the bulk semiconductor and the strained contact, whose strain energy is the learned potential's, at the chemical potentials given, which are in the middle of any range that is left free, and against the pure element for any added atoms. That with no reservoir has each cell at the potentials that favour it least, of those that the two crystals allow with the difference between the two mixed elements held as given. A relaxation has settled once its forces are under 0.12 eV/Å and the next step promises under 0.03 eV, or once they are under 0.35 eV/Å and two steps have gained under 0.03 eV.", "check_against_measurements": {"summary": "This method failed its comparison with measurements on such contacts. Against 47 published barriers of cleanly laid contacts on III–V crystals, nearly all pure metals and two on an antimony-covered face, it was 0.30 eV off (root mean square), and 0.19 eV too low on average. The difference between two contacts on one crystal was 0.22 eV off, which is worse than the 0.17 eV of predicting none, though the difference between two semiconductors under one metal did beat that. These compounds, the ordered alloys and interface energies are unchecked. So these values are this method's, and aren't known to be a real contact's.", "properties": {}}, "notes": ["arsenic's chemical potential is against its layers as r²SCAN relaxed them, which lie much further apart than in grey arsenic", "every interface is clean and at 0 K; the search lets the outer 3 to 4 Å of each crystal mix, which for a reactive metal can take up most or all of the contact, as that may be only 11 Å thick", "the search is short and can miss the lowest arrangement, and the barriers have no image lowering or band bending", "the k-mesh is shifted to leave out the zone's centre, so states at a band's very edge aren't sampled; a negative barrier means that the Fermi level lies in the band, and its size is rough", "VASP supplied the band edges' small steps from the k-mesh to the true extrema, and the spin–orbit shift", "the two mixed elements' chemical potentials differ as the energies of formation of InAs and AlAs do, or as nearly as the contact allows", "InAlAs₂ is an ordered crystal, which stands for the alloy with equal parts"], "caution": "Some of these results are doubtful; see the notes after them.", "electron_barrier_eV": 0.43, "hole_barrier_eV": 0.93, "hse06_band_gap_eV": 1.36, "interface_energy_J_per_m2": 2.29, "interface_energy_with_no_reservoir_J_per_m2": 2.62, "values_are": "means over the cells", "cells_without_a_result": 0, "barrier_standard_error_eV": 0.1, "barrier_standard_error_is": "from the 0.14 eV by which such a contact's cells usually scatter", "chemical_potentials_against_the_elements_eV": {"In": -0.37, "Al": -0.85, "As": -0.37, "Ta": -0.88, "B": -0.88}, "cells": [{"contact_face": "(010)", "contact_strains_percent": [3.7, 1.7], "area_angstrom2": 98.1, "formula": "Al24As52B53In25Ta54", "electron_barrier_eV": 0.5, "hole_barrier_eV": 0.86, "interface_energy_J_per_m2": 2.29, "k_mesh": [4, 4, 1], "largest_force_eV_per_angstrom": 0.111, "relaxation_settled": true, "thickest_mixed_layer_angstrom": 0.0, "contact_atoms": 107, "contact_atoms_over_3.6_angstrom_from_the_semiconductors": 64, "structure_from_the_learned_potential": {"lattice_angstrom": [[8.311, 5.901, 0.0], [-8.311, 5.901, 0.0], [-0.755, -2.733, 38.701]], "species": ["Ta", "Ta", "Ta", "Ta", "Ta", "Ta", "Ta", "Ta", "Ta", "B", "B", "B", "B", "B", "B", "B", "B", "B", "B", "B", "B", "B", "B", "B", "B", "B", "B", "Ta", "Ta", "Ta", "Ta", "Ta", "Ta", "Ta", "Ta", "Ta", "As", "As", "As", "As", "As", "In", "In", "In", "In", "As", "Al", "As", "Al", "Al", "As", "Al", "As", "As", "As", "As", "As", "In", "In", "In", "In", "Al", "Al", "Al", "Al", "As", "As", "As", "As", "As", "As", "As", "As", "In", "In", "In", "In", "Al", "As", "Al", "As", "Al", "As", "Al", "As", "As", "As", "As", "As", "In", "In", "In", "In", "Al", "As", "Al", "As", "Al", "As", "Al", "As", "As", "As", "As", "As", "In", "In", "In", "In", "Al", "As", "Al", "As", "Al", "As", "Al", "As", "As", "As", "As", "In", "As", "In", "In", "In", "Al", "Al", "As", "Al", "As", "As", "Al", "In", "As", "As", "As", "As", "Ta", "Ta", "Ta", "Ta", "Ta", "Ta", "Ta", "Ta", "Ta", "B", "B", "B", "B", "B", "B", "B", "B", "B", "B", "B", "B", "B", "B", "B", "B", "B", "Ta", "Ta", "Ta", "Ta", "Ta", "Ta", "Ta", "Ta", "Ta", "Ta", "Ta", "Ta", "Ta", "Ta", "Ta", "Ta", "Ta", "Ta", "B", "B", "B", "B", "B", "B", "B", "B", "B", "B", "B", "B", "B", "B", "B", "B", "B", "B", "Ta", "Ta", "Ta", "Ta", "Ta", "Ta", "Ta", "Ta", "Ta"], "cartesian_positions_angstrom": [[-2.723, 6.118, -18.2], [4.678, 7.43, -18.195], [-7.329, 6.759, -18.194], [1.897, 5.454, -18.188], [0.054, 8.085, -18.19], [-1.787, 10.697, -18.184], [-5.491, 4.153, -18.191], [-4.56, 8.73, -18.178], [-0.877, 3.488, -18.18], [2.37, 7.758, -17.478], [-3.188, 3.823, -17.481], [-1.324, 1.192, -17.478], [-0.415, 5.78, -17.476], [4.215, 5.126, -17.47], [1.428, 3.16, -17.471], [-5.028, 6.438, -17.46], [0.523, 10.379, -17.45], [-2.261, 8.406, -17.441], [-0.393, 11.689, -16.543], [3.303, 6.44, -16.543], [-4.107, 5.138, -16.547], [-1.327, 7.088, -16.545], [-5.953, 7.749, -16.546], [-2.261, 2.503, -16.48], [1.449, 9.062, -16.471], [0.498, 4.474, -16.448], [-3.177, 9.719, -16.436], [0.989, 6.77, -15.758], [5.633, 6.113, -15.75], [2.8, 4.138, -15.739], [-1.858, 4.827, -15.73], [3.756, 8.753, -15.728], [0.073, 2.137, -15.721], [-0.85, 9.392, -15.694], [-3.658, 7.392, -15.663], [-6.388, 5.459, -15.653], [-1.315, 7.108, -14.301], [3.318, 6.422, -14.33], [-5.972, 7.806, -14.239], [-0.429, 11.603, -14.117], [-4.113, 5.033, -14.022], [-2.154, 2.582, -13.731], [0.43, 4.397, -13.617], [1.484, 8.97, -13.533], [-3.218, 9.674, -13.411], [-6.172, 7.303, -11.569], [4.175, 5.796, -11.43], [-1.997, 7.244, -11.526], [-4.097, 5.934, -11.458], [0.002, 11.947, -11.467], [2.099, 7.277, -11.396], [0.068, 5.86, -11.274], [6.16, 7.297, -11.372], [-0.012, 10.486, -9.446], [-4.166, 4.599, -9.38], [4.167, 4.532, -9.32], [0.04, 4.499, -9.261], [2.115, 2.896, -9.382], [-2.057, 8.819, -9.406], [2.079, 8.888, -9.336], [-2.108, 3.002, -9.291], [-0.004, 11.785, -7.298], [-4.146, 5.912, -7.268], [4.148, 5.9, -7.258], [0.01, 5.91, -7.239], [-6.234, 7.231, -7.279], [-2.064, 7.258, -7.287], [2.08, 7.262, -7.278], [6.229, 7.236, -7.274], [-4.156, 4.554, -5.194], [0.0, 10.455, -5.194], [0.0, 4.554, -5.194], [4.156, 4.554, -5.194], [2.078, 8.852, -5.194], [-2.078, 8.852, -5.194], [-2.078, 2.951, -5.194], [2.078, 2.951, -5.194], [-4.156, 5.901, -3.117], [2.078, 7.249, -3.117], [8.311, 5.901, -3.117], [-2.078, 7.249, -3.117], [0.0, 5.901, -3.117], [6.233, 7.249, -3.117], [4.156, 5.901, -3.117], [-6.233, 7.249, -3.117], [-4.156, 4.554, -1.039], [0.0, 10.455, -1.039], [0.0, 4.554, -1.039], [4.156, 4.554, -1.039], [2.078, 8.852, -1.039], [-2.078, 8.852, -1.039], [-2.078, 2.951, -1.039], [2.078, 2.951, -1.039], [-4.156, 5.901, 1.039], [2.078, 7.249, 1.039], [8.311, 5.901, 1.039], [-2.078, 7.249, 1.039], [0.0, 5.901, 1.039], [6.233, 7.249, 1.039], [4.156, 5.901, 1.039], [-6.233, 7.249, 1.039], [-4.156, 4.554, 3.117], [0.0, 10.455, 3.117], [0.0, 4.554, 3.117], [4.156, 4.554, 3.117], [2.078, 8.852, 3.117], [-2.078, 8.852, 3.117], [-2.078, 2.951, 3.117], [2.078, 2.951, 3.117], [-4.156, 5.901, 5.194], [2.078, 7.249, 5.194], [8.311, 5.901, 5.194], [-2.078, 7.249, 5.194], [0.0, 5.901, 5.194], [6.233, 7.249, 5.194], [4.156, 5.901, 5.194], [-6.233, 7.249, 5.194], [0.03, 4.329, 7.014], [4.249, 4.413, 7.193], [-4.139, 4.546, 7.249], [1.987, 9.071, 7.115], [-0.079, 10.662, 7.406], [-2.122, 2.841, 7.335], [2.176, 2.824, 7.326], [-1.896, 8.739, 7.433], [-0.038, 5.705, 8.961], [3.296, 5.628, 9.035], [1.659, 7.376, 9.041], [-4.094, 5.594, 9.498], [-2.073, 6.923, 9.552], [-6.164, 7.284, 9.621], [0.082, 11.898, 9.712], [-1.252, 2.902, 10.025], [4.617, 7.104, 10.528], [-2.098, 10.119, 10.562], [2.368, 9.716, 10.558], [1.613, 4.868, 10.761], [2.038, 7.36, 11.838], [-0.786, 5.394, 11.86], [1.2, 2.602, 11.923], [3.961, 4.685, 11.939], [-3.547, 3.443, 11.924], [6.734, 6.578, 11.955], [-5.338, 6.072, 11.963], [-2.516, 7.929, 11.967], [0.208, 9.959, 11.987], [-1.146, 3.064, 12.658], [-0.234, 7.641, 12.669], [-3.026, 5.684, 12.697], [-4.822, 8.304, 12.706], [-7.614, 6.311, 12.732], [4.348, 6.971, 12.723], [2.519, 9.653, 12.76], [-2.089, 10.243, 12.774], [-2.088, 4.371, 13.652], [0.634, 6.383, 13.656], [3.431, 8.296, 13.655], [-0.23, 1.738, 13.689], [2.572, 3.639, 13.698], [5.295, 5.668, 13.699], [-1.172, 8.948, 13.712], [-3.925, 6.977, 13.709], [-6.704, 5.031, 13.721], [0.246, 4.059, 14.339], [2.951, 5.976, 14.345], [-2.548, 2.081, 14.375], [1.14, 8.63, 14.406], [-1.63, 6.654, 14.421], [-4.392, 4.695, 14.42], [-3.471, 9.268, 14.436], [-0.701, 11.247, 14.436], [-6.23, 7.313, 14.445], [0.681, 6.327, 16.208], [-2.075, 4.364, 16.212], [3.451, 8.29, 16.207], [-1.164, 8.952, 16.235], [-3.93, 6.984, 16.243], [-6.704, 5.019, 16.238], [5.288, 5.676, 16.215], [2.528, 3.709, 16.219], [-0.236, 1.752, 16.219], [-1.623, 6.656, 16.939], [-4.391, 4.686, 16.938], [1.144, 8.623, 16.93], [-3.475, 9.282, 16.944], [-6.243, 7.315, 16.948], [-0.705, 11.254, 16.941], [2.986, 6.0, 16.914], [0.225, 4.038, 16.918], [-2.55, 2.069, 16.92], [-0.699, 5.345, 17.975], [-3.472, 3.378, 17.969], [2.068, 7.312, 17.97], [-2.547, 7.97, 17.994], [-5.319, 6.002, 17.994], [0.22, 9.938, 17.986], [3.913, 4.692, 17.978], [1.145, 2.727, 17.981], [6.683, 6.661, 17.977], [-3.007, 5.673, 18.692], [2.53, 9.607, 18.681], [-0.237, 7.639, 18.686], [-4.857, 8.298, 18.698], [-7.631, 6.333, 18.694], [-2.088, 10.268, 18.689], [1.607, 5.021, 18.686], [-1.165, 3.053, 18.685], [4.375, 6.988, 18.678]]}, "structure_relaxed_in_r2scan": {"lattice_angstrom": [[8.311, 5.901, 0.0], [-8.311, 5.901, 0.0], [-0.763, -2.767, 38.724]], "species": ["Ta", "Ta", "Ta", "Ta", "Ta", "Ta", "Ta", "Ta", "Ta", "B", "B", "B", "B", "B", "B", "B", "B", "B", "B", "B", "B", "B", "B", "B", "B", "B", "B", "Ta", "Ta", "Ta", "Ta", "Ta", "Ta", "Ta", "Ta", "Ta", "As", "As", "As", "As", "As", "In", "In", "In", "In", "As", "Al", "As", "Al", "Al", "As", "Al", "As", "As", "As", "As", "As", "In", "In", "In", "In", "Al", "Al", "Al", "Al", "As", "As", "As", "As", "As", "As", "As", "As", "In", "In", "In", "In", "Al", "As", "Al", "As", "Al", "As", "Al", "As", "As", "As", "As", "As", "In", "In", "In", "In", "Al", "As", "Al", "As", "Al", "As", "Al", "As", "As", "As", "As", "As", "In", "In", "In", "In", "Al", "As", "Al", "As", "Al", "As", "Al", "As", "As", "As", "As", "In", "As", "In", "In", "In", "Al", "Al", "As", "Al", "As", "As", "Al", "In", "As", "As", "As", "As", "Ta", "Ta", "Ta", "Ta", "Ta", "Ta", "Ta", "Ta", "Ta", "B", "B", "B", "B", "B", "B", "B", "B", "B", "B", "B", "B", "B", "B", "B", "B", "B", "Ta", "Ta", "Ta", "Ta", "Ta", "Ta", "Ta", "Ta", "Ta", "Ta", "Ta", "Ta", "Ta", "Ta", "Ta", "Ta", "Ta", "Ta", "B", "B", "B", "B", "B", "B", "B", "B", "B", "B", "B", "B", "B", "B", "B", "B", "B", "B", "Ta", "Ta", "Ta", "Ta", "Ta", "Ta", "Ta", "Ta", "Ta"], "cartesian_positions_angstrom": [[-2.712, 6.138, -18.229], [4.686, 7.453, -18.207], [-7.318, 6.79, -18.23], [1.913, 5.478, -18.202], [0.072, 8.115, -18.201], [-1.778, 10.712, -18.209], [-5.49, 4.171, -18.19], [-4.541, 8.747, -18.195], [-0.864, 3.515, -18.166], [2.376, 7.777, -17.48], [-3.182, 3.842, -17.466], [-1.331, 1.215, -17.484], [-0.385, 5.808, -17.468], [4.235, 5.141, -17.48], [1.45, 3.193, -17.467], [-5.022, 6.461, -17.481], [0.535, 10.4, -17.447], [-2.252, 8.428, -17.447], [-0.372, 11.725, -16.576], [3.317, 6.466, -16.569], [-4.088, 5.174, -16.569], [-1.321, 7.112, -16.558], [-5.96, 7.762, -16.568], [-2.272, 2.524, -16.496], [1.443, 9.077, -16.457], [0.529, 4.51, -16.464], [-3.154, 9.728, -16.473], [1.005, 6.817, -15.733], [5.641, 6.105, -15.754], [2.86, 4.132, -15.726], [-1.868, 4.904, -15.707], [3.725, 8.779, -15.699], [0.085, 2.131, -15.723], [-0.853, 9.433, -15.673], [-3.675, 7.369, -15.617], [-6.375, 5.516, -15.623], [-1.27, 7.166, -14.319], [3.34, 6.406, -14.318], [-5.966, 7.824, -14.209], [-0.445, 11.597, -14.157], [-4.138, 4.929, -13.923], [-2.141, 2.579, -13.768], [0.404, 4.391, -13.615], [1.265, 9.35, -13.039], [-3.12, 9.503, -13.004], [-6.177, 7.272, -11.593], [4.158, 5.888, -11.447], [-2.027, 7.207, -11.498], [-4.12, 5.866, -11.47], [0.039, 11.788, -11.556], [2.086, 7.27, -11.392], [0.09, 5.854, -11.295], [6.22, 7.28, -11.426], [-0.023, 10.492, -9.394], [-4.186, 4.555, -9.366], [4.174, 4.544, -9.348], [0.017, 4.491, -9.272], [2.117, 2.924, -9.423], [-2.057, 8.824, -9.372], [2.04, 8.86, -9.321], [-2.111, 2.976, -9.343], [-0.007, 11.805, -7.286], [-4.157, 5.903, -7.28], [4.154, 5.895, -7.268], [0.011, 5.9, -7.249], [-6.232, 7.252, -7.303], [-2.07, 7.242, -7.276], [2.081, 7.25, -7.259], [6.224, 7.25, -7.281], [-4.156, 4.554, -5.194], [0.0, 10.455, -5.194], [0.0, 4.554, -5.194], [4.156, 4.554, -5.194], [2.078, 8.852, -5.194], [-2.078, 8.852, -5.194], [-2.078, 2.951, -5.194], [2.078, 2.951, -5.194], [-4.156, 5.901, -3.117], [2.078, 7.249, -3.117], [8.311, 5.901, -3.117], [-2.078, 7.249, -3.117], [0.0, 5.901, -3.117], [6.233, 7.249, -3.117], [4.156, 5.901, -3.117], [-6.233, 7.249, -3.117], [-4.156, 4.554, -1.039], [0.0, 10.455, -1.039], [0.0, 4.554, -1.039], [4.156, 4.554, -1.039], [2.078, 8.852, -1.039], [-2.078, 8.852, -1.039], [-2.078, 2.951, -1.039], [2.078, 2.951, -1.039], [-4.156, 5.901, 1.039], [2.078, 7.249, 1.039], [8.311, 5.901, 1.039], [-2.078, 7.249, 1.039], [0.0, 5.901, 1.039], [6.233, 7.249, 1.039], [4.156, 5.901, 1.039], [-6.233, 7.249, 1.039], [-4.156, 4.554, 3.117], [0.0, 10.455, 3.117], [0.0, 4.554, 3.117], [4.156, 4.554, 3.117], [2.078, 8.852, 3.117], [-2.078, 8.852, 3.117], [-2.078, 2.951, 3.117], [2.078, 2.951, 3.117], [-4.156, 5.901, 5.194], [2.078, 7.249, 5.194], [8.311, 5.901, 5.194], [-2.078, 7.249, 5.194], [0.0, 5.901, 5.194], [6.233, 7.249, 5.194], [4.156, 5.901, 5.194], [-6.233, 7.249, 5.194], [-0.013, 4.31, 6.994], [4.234, 4.42, 7.19], [-4.134, 4.584, 7.275], [2.008, 9.072, 7.14], [-0.091, 10.652, 7.402], [-2.155, 2.792, 7.386], [2.151, 2.84, 7.316], [-1.919, 8.743, 7.424], [-0.016, 5.652, 8.968], [3.317, 5.598, 9.08], [1.674, 7.344, 9.035], [-4.128, 5.742, 9.466], [-2.039, 6.944, 9.556], [-6.226, 7.341, 9.624], [0.028, 11.938, 9.673], [-1.208, 2.894, 10.035], [4.654, 7.128, 10.482], [-2.095, 10.093, 10.532], [2.396, 9.715, 10.583], [1.623, 4.881, 10.856], [2.043, 7.354, 11.842], [-0.804, 5.364, 11.817], [1.22, 2.587, 11.939], [3.987, 4.685, 11.921], [-3.542, 3.41, 11.924], [6.722, 6.565, 11.959], [-5.332, 6.066, 11.957], [-2.518, 7.926, 11.953], [0.215, 9.96, 11.977], [-1.141, 3.04, 12.714], [-0.231, 7.646, 12.685], [-3.033, 5.658, 12.686], [-4.801, 8.304, 12.723], [-7.62, 6.282, 12.742], [4.345, 6.96, 12.735], [2.53, 9.64, 12.784], [-2.077, 10.246, 12.791], [-2.085, 4.347, 13.654], [0.654, 6.358, 13.638], [3.44, 8.288, 13.674], [-0.233, 1.718, 13.69], [2.562, 3.648, 13.687], [5.304, 5.658, 13.715], [-1.169, 8.938, 13.707], [-3.922, 6.959, 13.704], [-6.694, 5.028, 13.727], [0.224, 4.024, 14.364], [2.98, 5.989, 14.385], [-2.544, 2.064, 14.397], [1.142, 8.618, 14.419], [-1.626, 6.638, 14.406], [-4.384, 4.683, 14.434], [-3.47, 9.265, 14.45], [-0.692, 11.231, 14.457], [-6.225, 7.304, 14.442], [0.687, 6.318, 16.214], [-2.067, 4.352, 16.219], [3.45, 8.278, 16.216], [-1.162, 8.94, 16.234], [-3.921, 6.974, 16.24], [-6.699, 5.008, 16.244], [5.29, 5.664, 16.23], [2.537, 3.698, 16.219], [-0.23, 1.736, 16.228], [-1.616, 6.643, 16.938], [-4.387, 4.677, 16.942], [1.148, 8.609, 16.936], [-3.471, 9.27, 16.953], [-6.238, 7.307, 16.951], [-0.702, 11.24, 16.951], [2.987, 5.984, 16.932], [0.233, 4.028, 16.93], [-2.544, 2.058, 16.937], [-0.693, 5.333, 17.986], [-3.467, 3.364, 17.982], [2.069, 7.298, 17.988], [-2.544, 7.96, 18.004], [-5.315, 5.992, 18.003], [0.223, 9.929, 17.997], [3.912, 4.678, 17.992], [1.153, 2.717, 17.991], [6.688, 6.649, 17.999], [-3.001, 5.658, 18.703], [2.534, 9.594, 18.697], [-0.233, 7.628, 18.702], [-4.853, 8.283, 18.712], [-7.622, 6.327, 18.718], [-2.087, 10.256, 18.711], [1.607, 5.008, 18.709], [-1.161, 3.039, 18.707], [4.377, 6.976, 18.703]]}}, {"contact_face": "(001)", "contact_strains_percent": [2.9, -4.3], "area_angstrom2": 98.1, "formula": "Al20As48B52In21Ta56", "electron_barrier_eV": 0.37, "hole_barrier_eV": 0.99, "interface_energy_J_per_m2": 2.29, "rough_electron_barriers_at_the_semiconductors_upper_and_lower_faces_from_the_field_in_its_middle_eV": [0.55, 0.18], "k_mesh": [4, 2, 1], "largest_force_eV_per_angstrom": 0.04, "relaxation_settled": true, "thickest_mixed_layer_angstrom": 0.0, "contact_atoms": 108, "contact_atoms_over_3.6_angstrom_from_the_semiconductors": 70, "structure_from_the_learned_potential": {"lattice_angstrom": [[-8.311, 0.0, 0.0], [-4.156, -11.803, 0.0], [-3.697, -3.235, 35.443]], "species": ["Ta", "Ta", "Ta", "Ta", "Ta", "Ta", "B", "Ta", "B", "B", "B", "B", "B", "B", "Ta", "Ta", "B", "B", "B", "Ta", "B", "B", "Ta", "B", "Ta", "Ta", "B", "Ta", "B", "B", "B", "B", "B", "Ta", "Ta", "Ta", "Ta", "Ta", "Ta", "Ta", "As", "As", "As", "As", "As", "In", "As", "As", "As", "In", "In", "In", "Al", "Al", "As", "Al", "Al", "As", "As", "As", "As", "As", "As", "As", "In", "In", "In", "In", "Al", "As", "Al", "As", "Al", "As", "Al", "As", "As", "As", "As", "As", "In", "In", "In", "In", "Al", "As", "Al", "As", "Al", "As", "Al", "As", "As", "As", "As", "As", "In", "In", "In", "In", "Al", "As", "Al", "As", "Al", "As", "Al", "As", "As", "As", "As", "As", "In", "In", "In", "In", "Al", "Al", "Al", "Al", "As", "As", "As", "In", "As", "As", "As", "As", "As", "Ta", "Ta", "Ta", "Ta", "Ta", "Ta", "B", "Ta", "B", "B", "B", "B", "Ta", "B", "Ta", "B", "B", "Ta", "B", "B", "Ta", "Ta", "Ta", "B", "B", "Ta", "B", "B", "B", "B", "Ta", "B", "B", "Ta", "Ta", "B", "Ta", "Ta", "Ta", "Ta", "Ta", "Ta", "Ta", "Ta", "Ta", "Ta", "Ta", "B", "B", "B", "B", "B", "B", "B", "Ta", "Ta", "Ta", "Ta", "Ta", "Ta", "Ta", "B", "B", "B", "B", "B", "B", "B"], "cartesian_positions_angstrom": [[-4.126, -2.562, -15.259], [-4.12, -5.941, -15.251], [-8.269, -4.242, -15.259], [-4.12, -9.306, -15.254], [-8.282, -11.006, -15.246], [-8.277, -0.874, -15.248], [-1.683, -2.561, -15.286], [-8.277, -7.626, -15.231], [-9.99, -5.94, -15.268], [-5.848, -10.99, -15.266], [-10.001, -9.319, -15.248], [-5.85, -4.241, -15.245], [-5.845, -0.885, -15.24], [-5.84, -7.617, -15.236], [-2.389, -4.248, -13.72], [-6.541, -9.303, -13.689], [-8.952, -2.568, -13.7], [-4.787, -0.905, -13.685], [-4.78, -7.616, -13.682], [-10.699, -10.999, -13.668], [-8.946, -5.91, -13.688], [-4.803, -10.969, -13.682], [-6.52, -5.927, -13.658], [-4.782, -4.253, -13.68], [-2.388, -0.892, -13.66], [-6.525, -2.555, -13.632], [-8.95, -9.34, -13.656], [-10.691, -7.63, -13.625], [-1.681, -2.584, -12.256], [-5.83, -11.045, -12.237], [-9.969, -5.94, -12.237], [-9.984, -9.304, -12.2], [-5.793, -4.17, -12.188], [-8.265, -4.22, -12.142], [-4.151, -9.289, -12.101], [-8.315, -11.092, -12.071], [-4.102, -2.557, -12.066], [-4.134, -5.924, -12.046], [-8.4, -0.862, -12.021], [-8.356, -7.596, -12.006], [-6.582, -9.55, -11.034], [-2.306, -4.354, -10.966], [-10.726, -10.943, -10.955], [-6.55, -5.754, -10.931], [-4.245, -1.024, -9.742], [-6.247, -2.976, -9.712], [-3.991, -7.168, -9.526], [-8.326, -1.336, -9.376], [-8.361, -7.301, -9.236], [-10.381, -8.886, -9.169], [-2.226, -2.556, -8.944], [-6.094, -8.498, -8.7], [-4.179, -5.888, -7.306], [-4.181, -0.043, -7.322], [-6.201, -4.449, -7.43], [-8.266, -0.077, -7.265], [-8.302, -5.815, -7.275], [-2.126, -4.539, -7.248], [-6.201, -10.583, -7.2], [-10.396, -10.535, -7.194], [-8.311, -7.249, -5.194], [-4.156, -7.249, -5.194], [-4.156, -1.348, -5.194], [-8.311, -1.348, -5.194], [-10.389, -8.852, -5.194], [-6.233, -8.852, -5.194], [-6.233, -2.951, -5.194], [-2.078, -2.951, -5.194], [-8.311, -5.901, -3.117], [-10.389, -10.455, -3.117], [-4.156, -5.901, -3.117], [-6.233, -10.455, -3.117], [-4.156, 0.0, -3.117], [-6.233, -4.554, -3.117], [0.0, 0.0, -3.117], [-2.078, -4.554, -3.117], [-8.311, -7.249, -1.039], [-4.156, -7.249, -1.039], [-4.156, -1.348, -1.039], [-8.311, -1.348, -1.039], [-10.389, -8.852, -1.039], [-6.233, -8.852, -1.039], [-6.233, -2.951, -1.039], [-2.078, -2.951, -1.039], [-8.311, -5.901, 1.039], [-10.389, -10.455, 1.039], [-4.156, -5.901, 1.039], [-6.233, -10.455, 1.039], [-4.156, 0.0, 1.039], [-6.233, -4.554, 1.039], [0.0, 0.0, 1.039], [-2.078, -4.554, 1.039], [-8.311, -7.249, 3.117], [-4.156, -7.249, 3.117], [-4.156, -1.348, 3.117], [-8.311, -1.348, 3.117], [-10.389, -8.852, 3.117], [-6.233, -8.852, 3.117], [-6.233, -2.951, 3.117], [-2.078, -2.951, 3.117], [-8.311, -5.901, 5.194], [-10.389, -10.455, 5.194], [-4.156, -5.901, 5.194], [-6.233, -10.455, 5.194], [-4.156, 0.0, 5.194], [-6.233, -4.554, 5.194], [0.0, 0.0, 5.194], [-2.078, -4.554, 5.194], [-8.249, -1.471, 7.175], [-8.34, -7.245, 7.179], [-4.067, -7.234, 7.22], [-4.258, -1.401, 7.277], [-6.203, -8.799, 7.242], [-2.119, -2.934, 7.311], [-10.373, -8.925, 7.352], [-6.219, -3.12, 7.372], [-8.396, -5.788, 9.173], [-4.023, -5.824, 9.24], [-8.182, -0.341, 9.32], [-4.534, -0.352, 9.511], [-6.192, -4.715, 9.543], [-2.071, -4.309, 9.7], [-10.543, -10.483, 9.727], [-6.02, -9.35, 9.922], [-2.174, -0.376, 10.164], [-8.403, -7.801, 10.582], [-7.741, -2.27, 11.009], [-3.69, -7.494, 11.09], [-4.29, -2.354, 11.686], [-1.804, -2.437, 12.079], [-10.086, -9.2, 12.174], [-10.142, -5.743, 12.182], [-6.078, -0.515, 12.195], [-6.1, -4.166, 12.19], [-6.113, -7.545, 12.3], [-4.381, -5.831, 12.363], [-6.058, -10.876, 12.386], [-8.481, -0.709, 12.435], [-8.501, -4.133, 12.466], [-8.479, -10.831, 12.499], [-8.458, -7.468, 12.54], [-3.662, -4.152, 13.769], [-5.404, -5.838, 13.832], [-3.647, -7.506, 13.831], [-5.424, -2.423, 13.834], [-9.559, -4.097, 13.858], [-3.668, -0.742, 13.838], [-1.242, -0.782, 13.859], [-9.564, -7.477, 13.869], [-7.787, -2.426, 13.852], [-11.977, -10.883, 13.865], [-7.802, -5.766, 13.875], [-5.405, -9.176, 13.905], [-9.547, -10.832, 13.912], [-7.804, -9.19, 13.922], [-4.348, -2.441, 15.381], [-4.336, -5.809, 15.415], [-4.349, -9.172, 15.44], [-8.499, -0.743, 15.453], [-1.916, -2.433, 15.407], [-8.512, -7.48, 15.47], [-8.508, -4.105, 15.458], [-10.228, -5.796, 15.424], [-6.07, -0.752, 15.424], [-8.509, -10.871, 15.48], [-6.054, -4.113, 15.418], [-10.236, -9.168, 15.443], [-6.061, -7.486, 15.447], [-6.063, -10.87, 15.465], [-7.816, -5.794, 17.025], [-3.664, -4.111, 17.001], [-7.819, -2.429, 17.026], [-7.821, -9.175, 17.041], [-3.661, -7.485, 17.021], [-3.665, -0.758, 17.018], [-11.973, -10.861, 17.035], [-5.38, -5.796, 17.014], [-9.542, -4.113, 17.023], [-5.388, -2.43, 17.015], [-5.382, -9.176, 17.041], [-9.541, -7.48, 17.031], [-1.227, -0.753, 17.032], [-9.541, -10.864, 17.036], [-10.224, -5.792, 18.609], [-6.067, -4.11, 18.598], [-1.914, -2.436, 18.607], [-10.223, -9.174, 18.617], [-6.068, -7.484, 18.595], [-6.069, -0.743, 18.608], [-6.066, -10.865, 18.616], [-4.345, -5.794, 18.592], [-8.503, -4.112, 18.601], [-4.349, -2.43, 18.596], [-4.345, -9.173, 18.607], [-8.508, -7.483, 18.607], [-8.504, -0.747, 18.615], [-8.504, -10.864, 18.608]]}, "structure_relaxed_in_r2scan": {"lattice_angstrom": [[-8.311, 0.0, 0.0], [-4.156, -11.803, 0.0], [-3.721, -3.258, 35.435]], "species": ["Ta", "Ta", "Ta", "Ta", "Ta", "Ta", "B", "Ta", "B", "B", "B", "B", "B", "B", "Ta", "Ta", "B", "B", "B", "Ta", "B", "B", "Ta", "B", "Ta", "Ta", "B", "Ta", "B", "B", "B", "B", "B", "Ta", "Ta", "Ta", "Ta", "Ta", "Ta", "Ta", "As", "As", "As", "As", "As", "In", "As", "As", "As", "In", "In", "In", "Al", "Al", "As", "Al", "Al", "As", "As", "As", "As", "As", "As", "As", "In", "In", "In", "In", "Al", "As", "Al", "As", "Al", "As", "Al", "As", "As", "As", "As", "As", "In", "In", "In", "In", "Al", "As", "Al", "As", "Al", "As", "Al", "As", "As", "As", "As", "As", "In", "In", "In", "In", "Al", "As", "Al", "As", "Al", "As", "Al", "As", "As", "As", "As", "As", "In", "In", "In", "In", "Al", "Al", "Al", "Al", "As", "As", "As", "In", "As", "As", "As", "As", "As", "Ta", "Ta", "Ta", "Ta", "Ta", "Ta", "B", "Ta", "B", "B", "B", "B", "Ta", "B", "Ta", "B", "B", "Ta", "B", "B", "Ta", "Ta", "Ta", "B", "B", "Ta", "B", "B", "B", "B", "Ta", "B", "B", "Ta", "Ta", "B", "Ta", "Ta", "Ta", "Ta", "Ta", "Ta", "Ta", "Ta", "Ta", "Ta", "Ta", "B", "B", "B", "B", "B", "B", "B", "Ta", "Ta", "Ta", "Ta", "Ta", "Ta", "Ta", "B", "B", "B", "B", "B", "B", "B"], "cartesian_positions_angstrom": [[-4.103, -2.546, -15.248], [-4.095, -5.937, -15.256], [-8.242, -4.226, -15.261], [-4.094, -9.289, -15.251], [-8.256, -10.993, -15.241], [-8.254, -0.859, -15.237], [-1.662, -2.547, -15.281], [-8.249, -7.608, -15.235], [-9.97, -5.923, -15.275], [-5.829, -10.974, -15.263], [-9.98, -9.304, -15.258], [-5.824, -4.23, -15.251], [-5.823, -0.864, -15.225], [-5.816, -7.605, -15.234], [-2.374, -4.237, -13.706], [-6.519, -9.285, -13.689], [-8.932, -2.555, -13.697], [-4.764, -0.886, -13.634], [-4.744, -7.596, -13.65], [-10.687, -10.978, -13.671], [-8.93, -5.912, -13.702], [-4.783, -10.962, -13.682], [-6.503, -5.912, -13.671], [-4.76, -4.24, -13.674], [-2.37, -0.868, -13.646], [-6.518, -2.539, -13.642], [-8.93, -9.316, -13.66], [-10.669, -7.607, -13.628], [-1.645, -2.564, -12.231], [-5.798, -11.046, -12.22], [-9.945, -5.948, -12.227], [-9.954, -9.276, -12.196], [-5.774, -4.149, -12.179], [-8.254, -4.24, -12.163], [-4.122, -9.282, -12.11], [-8.282, -11.053, -12.057], [-4.079, -2.545, -12.049], [-4.115, -5.911, -12.047], [-8.377, -0.857, -12.019], [-8.334, -7.577, -12.018], [-6.543, -9.479, -11.065], [-2.275, -4.331, -10.96], [-10.71, -10.968, -10.979], [-6.54, -5.784, -10.965], [-4.237, -0.975, -9.76], [-6.303, -2.94, -9.814], [-3.999, -7.137, -9.516], [-8.361, -1.29, -9.368], [-8.445, -7.354, -9.213], [-10.46, -8.935, -9.14], [-2.258, -2.518, -8.923], [-6.132, -8.465, -8.69], [-4.175, -5.871, -7.31], [-4.176, -0.065, -7.348], [-6.214, -4.443, -7.461], [-8.284, -0.064, -7.266], [-8.309, -5.831, -7.301], [-2.122, -4.527, -7.25], [-6.215, -10.567, -7.199], [-10.396, -10.565, -7.157], [-8.311, -7.249, -5.194], [-4.156, -7.249, -5.194], [-4.156, -1.348, -5.194], [-8.311, -1.348, -5.194], [-10.389, -8.852, -5.194], [-6.233, -8.852, -5.194], [-6.233, -2.951, -5.194], [-2.078, -2.951, -5.194], [-8.311, -5.901, -3.117], [-10.389, -10.455, -3.117], [-4.156, -5.901, -3.117], [-6.233, -10.455, -3.117], [-4.156, 0.0, -3.117], [-6.233, -4.554, -3.117], [0.0, 0.0, -3.117], [-2.078, -4.554, -3.117], [-8.311, -7.249, -1.039], [-4.156, -7.249, -1.039], [-4.156, -1.348, -1.039], [-8.311, -1.348, -1.039], [-10.389, -8.852, -1.039], [-6.233, -8.852, -1.039], [-6.233, -2.951, -1.039], [-2.078, -2.951, -1.039], [-8.311, -5.901, 1.039], [-10.389, -10.455, 1.039], [-4.156, -5.901, 1.039], [-6.233, -10.455, 1.039], [-4.156, 0.0, 1.039], [-6.233, -4.554, 1.039], [0.0, 0.0, 1.039], [-2.078, -4.554, 1.039], [-8.311, -7.249, 3.117], [-4.156, -7.249, 3.117], [-4.156, -1.348, 3.117], [-8.311, -1.348, 3.117], [-10.389, -8.852, 3.117], [-6.233, -8.852, 3.117], [-6.233, -2.951, 3.117], [-2.078, -2.951, 3.117], [-8.311, -5.901, 5.194], [-10.389, -10.455, 5.194], [-4.156, -5.901, 5.194], [-6.233, -10.455, 5.194], [-4.156, 0.0, 5.194], [-6.233, -4.554, 5.194], [0.0, 0.0, 5.194], [-2.078, -4.554, 5.194], [-8.267, -1.477, 7.168], [-8.336, -7.248, 7.185], [-4.071, -7.24, 7.199], [-4.248, -1.359, 7.288], [-6.196, -8.818, 7.283], [-2.139, -2.938, 7.323], [-10.381, -8.933, 7.369], [-6.202, -3.095, 7.37], [-8.34, -5.782, 9.19], [-3.979, -5.848, 9.228], [-8.164, -0.326, 9.306], [-4.539, -0.345, 9.573], [-6.127, -4.688, 9.524], [-2.043, -4.342, 9.673], [-10.537, -10.452, 9.658], [-6.046, -9.353, 9.958], [-2.145, -0.429, 10.175], [-8.36, -7.815, 10.538], [-7.723, -2.299, 11.022], [-3.722, -7.522, 11.099], [-4.28, -2.339, 11.666], [-1.802, -2.41, 12.105], [-10.081, -9.211, 12.177], [-10.154, -5.744, 12.174], [-6.063, -0.603, 12.242], [-6.091, -4.145, 12.204], [-6.129, -7.537, 12.318], [-4.404, -5.836, 12.344], [-6.065, -10.893, 12.374], [-8.489, -0.699, 12.427], [-8.499, -4.128, 12.418], [-8.464, -10.861, 12.443], [-8.466, -7.48, 12.5], [-3.661, -4.161, 13.775], [-5.406, -5.827, 13.833], [-3.646, -7.52, 13.818], [-5.427, -2.442, 13.874], [-9.564, -4.094, 13.832], [-3.659, -0.759, 13.835], [-1.245, -0.782, 13.869], [-9.567, -7.484, 13.85], [-7.788, -2.43, 13.868], [-11.959, -10.875, 13.865], [-7.803, -5.775, 13.849], [-5.4, -9.178, 13.873], [-9.541, -10.843, 13.879], [-7.797, -9.196, 13.899], [-4.342, -2.455, 15.398], [-4.336, -5.819, 15.409], [-4.348, -9.176, 15.419], [-8.501, -0.746, 15.459], [-1.92, -2.448, 15.408], [-8.504, -7.49, 15.452], [-8.506, -4.11, 15.46], [-10.23, -5.794, 15.408], [-6.069, -0.747, 15.428], [-8.506, -10.876, 15.468], [-6.064, -4.128, 15.43], [-10.232, -9.178, 15.436], [-6.065, -7.488, 15.442], [-6.067, -10.869, 15.464], [-7.811, -5.803, 17.022], [-3.658, -4.124, 17.001], [-7.812, -2.441, 17.025], [-7.811, -9.186, 17.027], [-3.656, -7.49, 17.008], [-3.659, -0.762, 17.014], [-11.966, -10.863, 17.026], [-5.377, -5.803, 17.016], [-9.54, -4.119, 17.016], [-5.389, -2.441, 17.023], [-5.379, -9.179, 17.028], [-9.541, -7.488, 17.016], [-1.225, -0.762, 17.027], [-9.538, -10.866, 17.027], [-10.228, -5.796, 18.6], [-6.08, -4.12, 18.604], [-1.92, -2.445, 18.598], [-10.228, -9.184, 18.606], [-6.076, -7.485, 18.591], [-6.077, -0.749, 18.597], [-6.078, -10.867, 18.611], [-4.348, -5.8, 18.582], [-8.51, -4.118, 18.6], [-4.351, -2.44, 18.59], [-4.347, -9.178, 18.587], [-8.508, -7.492, 18.592], [-8.508, -0.751, 18.603], [-8.507, -10.874, 18.598]]}}], "notes_on_the_results": {"notes": ["in cell 2 the two interfaces together are rich in the semiconductor's anions, as the search could choose among a face's endings and add atoms; a real contact with fewer to draw on could have another barrier", "the search could add or remove atoms at the chemical potentials given, as if from a reservoir, and the interface energy includes what that gained; had the two crystals been their only source, with pure elements left over or the alloy's proportions shifted, the same cells would give 2.62 J/m², or less if those elements reacted in turn"]}, "run_times": ["structure search with the learned potential PET-MAD, 6 runs (159 to 226 atoms): 706 to 1,085 s each on 16 vCPUs (AMD EPYC, Intel Xeon).", "r²SCAN relaxation in our DFT code, 2 runs (197 to 208 atoms): 443 to 576 s each on 16 vCPUs (AMD EPYC).", "r²SCAN single point in our DFT code (208 atoms): 624 s on 60 vCPUs (AMD EPYC).", "r²SCAN single point in our DFT code (197 atoms): 210 s on 16 vCPUs (AMD EPYC)."]}